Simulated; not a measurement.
{"formula": "BaLa2Ti3O10", "space_group": "Cmcm", "property": "Seebeck coefficient against doping and temperature", "of": {"carriers": "holes"}, "method": {"name": "Boltzmann equation at a constant relaxation time, on r²SCAN's bands with spin–orbit coupling", "program": "The DFT code and BoltzTraP2 26.3.1", "known_error": "In our only tests with gaps over 1 eV in r²SCAN, on three oxides and TiCoSb, whose gaps reach 2.2 eV, it fell short of all 14 measured coefficients, typically by a third. Our checks add no k-points between the lines that a note describes, so a value can occasionally be off by several times what they show, above all where many bands cross near an edge, as in a supercell."}, "notes": ["Each mass is that of one parabolic band with as many holes and the same conductivity or Seebeck coefficient.", "While one sign of carrier conducts, the coefficient depends on how the relaxation time changes with energy, and not on its length. The second set of values has scattering in proportion to the density of states, which in doped crystals missed measurements by more, nearly always falling short, and sometimes had the wrong sign.", "Doping only moves the Fermi level in the static crystal's bands, which is crude at 10²¹ per cm³. Phonon drag and polarons are left out, and whether the crystal can be so doped or so heated isn't calculated.", "The remaining notes are on the crystal's structure and ground state.", "The gap in r²SCAN is typically 20 to 30% too narrow, by our tests."], "caution": "Some of these results are doubtful; see the notes after them.", "values": {"net_doping_per_cm3": [1e+18, 1e+19, 1e+20, 1e+21], "seebeck_coefficient_microvolt_per_K": {"300 K": [714, 516, 319, 138], "600 K": [794, 595, 398, 204], "900 K": [837, 638, 440, 244]}, "seebeck_coefficient_with_scattering_by_density_of_states_microvolt_per_K": {"300 K": [662, 463, 267, 98], "600 K": [753, 555, 358, 168], "900 K": [802, 603, 405, 211]}, "seebeck_coefficient_by_axis_microvolt_per_K": {"a": {"300 K": [703, 505, 308, 126], "600 K": [776, 578, 380, 185], "900 K": [819, 621, 423, 227]}, "b": {"300 K": [779, 580, 381, 184], "600 K": [851, 652, 454, 257], "900 K": [892, 694, 496, 298]}, "c": {"300 K": [743, 544, 348, 166], "600 K": [826, 628, 430, 235], "900 K": [862, 663, 465, 267]}}, "conductivity_over_relaxation_time_1e18_per_ohm_m_s": {"300 K": [0.0095, 0.095, 0.93, 7.7], "600 K": [0.0065, 0.065, 0.64, 5.9], "900 K": [0.0051, 0.051, 0.5, 4.7]}, "conductivity_over_relaxation_time_by_axis_1e18_per_ohm_m_s": {"a": {"300 K": [0.021, 0.21, 2.0, 16], "600 K": [0.013, 0.13, 1.3, 11], "900 K": [0.0091, 0.091, 0.91, 8.3]}, "b": {"300 K": [0.00026, 0.0026, 0.026, 0.28], "600 K": [0.00028, 0.0028, 0.028, 0.29], "900 K": [0.00029, 0.0029, 0.029, 0.29]}, "c": {"300 K": [0.0073, 0.073, 0.72, 6.8], "600 K": [0.0064, 0.064, 0.64, 6.2], "900 K": [0.0058, 0.058, 0.57, 5.6]}}, "fermi_level_below_the_valence_band_top_eV": {"300 K": [-0.16, -0.1, -0.04, 0.03], "600 K": [-0.38, -0.26, -0.14, -0.01], "900 K": [-0.61, -0.43, -0.25, -0.07]}, "conductivity_mass_in_electron_masses": {"300 K": [3.0, 3.0, 3.0, 3.7], "600 K": [4.3, 4.3, 4.4, 4.8], "900 K": [5.6, 5.6, 5.6, 5.9]}, "seebeck_mass_in_electron_masses": {"300 K": [5.5, 5.5, 5.5, 5.4], "600 K": [5.1, 5.1, 5.1, 5.0], "900 K": [4.8, 4.8, 4.7, 4.6]}, "highest_power_factor_over_relaxation_time_1e10_W_per_m_K2_s": {"300 K": 15, "600 K": 24, "900 K": 28}, "doping_at_that_power_factor_per_cm3": {"300 K": 6e+20, "600 K": 1e+21, "900 K": 1e+21}, "seebeck_coefficient_at_that_power_factor_microvolt_per_K": {"300 K": 172, "600 K": 204, "900 K": 244}, "gap_of_these_bands_eV": 2.53}, "structure": {"cell": {"a": 3.914, "b": 28.37, "c": 7.679}, "sites": [["Ba", "4c", 0, 0.2589, 0.25], ["La", "4c", 0, 0.4266, 0.25], ["La", "4c", 0, 0.579, 0.25], ["Ti", "4a", 0, 0, 0], ["Ti", "8f", 0, 0.1473, 0.5039], ["O", "4b", 0, 0.5, 0], ["O", "4c", 0, 0.1456, 0.25], ["O", "4c", 0, 0.875, 0.25], ["O", "4c", 0, 0.9865, 0.25], ["O", "8f", 0, 0.0669, 0.0424], ["O", "8f", 0, 0.2081, 0.5433], ["O", "8f", 0, 0.367, 0.0064]], "relaxed_in": "r²SCAN", "starting_structure": "a calculated one from the Materials Project"}, "ground_state": {"method": "r²SCAN", "program": "dft", "energy_above_hull_meV_per_atom": 0, "magnetic_order": "none"}, "notes_on_the_results": {"notes": ["The bands have a gap of 2.53 eV, against a gap of 2.53 eV without spin–orbit coupling. r²SCAN puts empty f bands too low and filled ones too high, so these results would be unreliable if the narrow f bands of La lay near a band edge, which this calculation doesn't tell.", "The sums count the calculated bands' states within 1.2 eV of the band edges, with BoltzTraP2's limit on the Fermi function's argument (fd._FD_XMAX) set to 60. For the second set, our script finds the mean squared velocity at each energy in bins of 0.005 meV, on up to eight randomly shifted k-meshes.", "BoltzTraP2 interpolated the bands from 386 k-points that symmetry leaves distinct, and misses further points near the edges by about 2 meV. The crystal's lattice planes lie up to 14.2 Å apart, so each k-point near a band edge was put on a line of 16 across the zone, at right angles to those planes. As a check, the sums were repeated with lines of half as many, and with a Fourier series that is smoother from one line to the next, each time with other random shifts. That changes the given tables of Seebeck coefficients and conductivities by 5% or less, with a coefficient's size taken as at least 86 μV/K and at most 500.", "The values without an axis are for grains of all orientations side by side. It can conduct under 5% as well along b as it does at best, so the coefficient there is of little use.", "The highest power factor is sought among the dopings of 10¹⁷ to 10²¹ per cm³ that give the coefficient the carriers' own sign, and leave the Fermi level within 0.5 eV of the gap. At 600 and 900 K it is still rising at one of those limits."]}, "run_times": {"this_property": ["r²SCAN+SOC single point with band energies, 3 runs (32 atoms, 36 k-points): from 39 s (bands at 15 k-points) to 97 s (bands at 82 k-points) on 16 vCPUs (AMD EPYC), summing to 3.3 min.", "r²SCAN+SOC single point with band energies, 2 runs (32 atoms, 36 k-points): 5.1 min (bands at 147 k-points) and 6.2 min (bands at 146 k-points) on 16 vCPUs (Intel Xeon).", "BoltzTraP2, band interpolation and Boltzmann transport, 3 runs (32 atoms, 28 bands): from 16 s (214 irreducible k-points) to 27 s (386 irreducible k-points) on 4 vCPUs (AMD EPYC), summing to 66 s.", "Together these used 4.0 vCPU-hours."]}}